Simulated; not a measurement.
{"formula": "HfPt2Zn2", "space_group": "Fddd", "property": "Bader charges", "method": {"name": "r²SCAN, with Bader's analysis of the density", "program": "our DFT code", "known_error": "In our tests on over 100 crystals, our DFT code's and VASP's mean charges of an element differed by 0.01 e in the median, and by about 0.3 e at most, in perchlorates, where our DFT code's match a calculation with all the electrons."}, "notes": ["A Bader charge is not an oxidation state: in a salt it's usually smaller, and in an alloy it also counts how the atoms share the space.", "Our own script averages the atoms' charges, and gives any maximum of the density on a bond between two like atoms of a non-metal or metalloid to those atoms.", "Electrons between the atoms, as in an electride, count as an atom's unless the density has a maximum there.", "The values leave out spin–orbit coupling."], "values": {"mean_charges_e": {"Hf": 1.88, "Pt": -1.26, "Zn": 0.32}, "mean_basin_volumes_Å3": {"Hf": 13.0, "Pt": 21.7, "Zn": 12.8}}, "structure": {"origin_choice": 2, "cell": {"a": 4.871, "b": 8.951, "c": 15.053}, "sites": [["Hf", "8a", 0.125, 0.125, 0.125], ["Pt", "16g", 0.125, 0.125, 0.3093], ["Zn", "16g", 0.125, 0.125, 0.4944]], "relaxed_in": "r²SCAN", "starting_structure": "a calculated one from the Alexandria database"}, "ground_state": {"method": "r²SCAN", "program": "our DFT code", "energy_above_hull_meV_per_atom": 62, "magnetic_order": "none"}, "run_times": {"this_property": ["Our DFT code, r²SCAN single point with Bader charges (10 atoms, 600 k-points): 77 s on 4 vCPUs (Intel Xeon)."]}}